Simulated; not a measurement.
{"formula": "PdAuSn4", "space_group": "P4/mmm", "property": "electric field gradients and quadrupole couplings", "method": {"name": "r²SCAN", "program": "dft", "known_error": "In our tests on 74 crystals, 83 quadrupole couplings of various elements lay typically 10% from the measured ones, and within 25% four times in five, though small ones can be far off."}, "notes": ["Spin–orbit coupling is left out, which can move the gradients at and beside Au and Sn. In our tests it moved some heavy elements' by next to nothing, and Bi's in Bi₂Se₃ by over half.", "The remaining notes are on the crystal's structure and ground state.", "r²SCAN puts grey tin, the reference for Sn, about 0.1 eV per atom too far below white tin, the metal (against the real difference in Mehl et al., arXiv:2010.07168). So a metal's formation energy can be about 0.1 eV too high for each Sn atom, as our fit to measured intermetallics also finds, with a wide scatter. That changes its energy above the hull only where elemental Sn is a competing phase."], "caution": "Some of these results are doubtful; see the notes after them.", "values": {"sites": null}, "structure": {"cell": {"a": 4.664, "c": 6.642}, "sites": [["Pd", "1a", 0, 0, 0], ["Au", "1d", 0.5, 0.5, 0.5], ["Sn", "4i", 0, 0.5, 0.2417]], "relaxed_in": "r²SCAN", "starting_structure": "a calculated one from the Alexandria database"}, "ground_state": {"method": "r²SCAN", "program": "dft", "energy_above_hull_meV_per_atom": 34, "magnetic_order": "none"}, "notes_on_the_results": {"notes": ["The gradients are for atoms at rest. Vzz is the tensor's principal value of largest size, in 10²¹ V/m², and η its asymmetry. C_Q is the size of eQVzz/h, for ¹⁹⁷Au, which has spin 3/2 and Q = +547 mb (Stone, IAEA, INDC(NDS)-0833, 2021). None is given as a value, since a gradient at Au didn't settle.", "The gradient at Au didn't settle, since its Vzz of about −0.71 changes by 0.27 on a coarser mesh of k-points.", "Vzz at other sites: Pd −0.26, Sn −5.09 (with η = 0.92, so of unsure sign). Vzz at Pd is unsure, since it changes much with the k-points.", "At another element's site that isn't called unsure, a coarser mesh of k-points may change the gradient by up to a quarter, or by 0.04 × 10²¹ V/m² where it is small."]}, "run_times": {"this_property": ["r²SCAN single point with electric field gradients (6 atoms, 2,704 k-points, 800 eV cutoff): 23 s on 16 vCPUs (AMD EPYC).", "r²SCAN single point with electric field gradients (6 atoms, 1,280 k-points, 800 eV cutoff): 50 s on 4 vCPUs (AMD EPYC).", "Together these used 9.5 vCPU-minutes."]}}